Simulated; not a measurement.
{"formula": "Ba3SnO", "space_group": "Imma", "property": "surface energy and work function", "of": {"face": "(0 1 1)", "terminations": ["Ba, with O at 1.44 Å beneath it as cut", "Ba2Sn, with O at 1.53 Å beneath it as cut"]}, "method": {"name": "r²SCAN+rVV10 on a slab", "program": "dft", "known_error": "In our r²SCAN tests, work functions were 0.2 eV too low on average and up to 0.7 (37 faces of 16 crystals), and five elements' mean surface energies within 21% of measurement; compounds' are untested."}, "notes": ["The surface stress is rough: in our test on one face of a metal, it went from 0.8 to 1.9 N/m with the mesh and the thickness.", "The cut breaks 15.6 Ba–Sn (3.69 to 4.01 Å) and 5.9 Ba–O (2.72 Å) bonds per nm², for the two new faces together.", "The slab's two sides differ, so its energy and stress are their means, and any pair of numbers is in the order of the terminations.", "The slab is bare and stoichiometric. A learned potential (PET-OMat) chose its cut and starting positions, from which r²SCAN+rVV10 relaxed it, with its middle held. A reconstruction may have been missed, and no other thickness was tried.", "The values leave out spin–orbit coupling."], "caution": "The crystal's structure or ground state is in some doubt; see the notes after the results.", "structure": {"cell": {"a": 7.686, "b": 10.868, "c": 7.695}, "sites": [["Ba", "4e", 0, 0.25, 0.0211], ["Ba", "8g", 0.25, 0.5106, 0.25], ["Sn", "4e", 0, 0.25, 0.5002], ["O", "4a", 0, 0, 0]], "relaxed_in": "r²SCAN+rVV10", "starting_structure": "a guess, made by putting other elements into another crystal's structure, and relaxing or resizing it with learned potentials", "slab": {"atoms": 20, "thickness_A": 12.6, "surface_cell": {"a": 7.69, "b": 7.69, "gamma": 60.0}}}, "values": {"mean_surface_energy_J_per_m2": 0.84, "work_function_eV": [2.01, 2.94], "mean_tensile_surface_stress_averaged_over_directions_N_per_m": 0.5, "outer_atoms_move_out_from_slab_middle_A": [{"Ba": -0.23}, {"Ba": -0.12, "Sn": -0.23}]}, "ground_state": {"method": "r²SCAN+rVV10", "program": "dft", "energy_above_hull_meV_per_atom": 0, "magnetic_order": "none"}, "notes_on_the_results": {"notes": ["Another cut of this face gives 0.82 J/m², as the mean of its two sides.", "Another cut of this face gives 0.82 J/m².", "The remaining notes are on the crystal's structure and ground state.", "The crystal's relaxation began in space group Pnma with 20 atoms in the primitive cell, and ended within 0.03 Å of the higher symmetry of space group Imma.", "The ground state's bands, in r²SCAN+rVV10, touch or overlap only slightly, and that functional can close a real gap."]}, "run_times": {"this_property": ["The learned potential PET-OMat, first guess at the structure, which DFT may not use (10 atoms): 8 s on 4 vCPUs (AMD EPYC).", "The learned potential PET-OMat, screening and relaxations of candidate slabs, 3 runs (at most 112 atoms): from 42 s (1 face) to 5.3 min (12 faces) on 16 vCPUs, summing to 7.3 min.", "r²SCAN+rVV10 relaxation in a fixed cell, 6 runs (cell with vacuum): from 38 s (20 atoms, 25 k-points, 5 steps) to 4.3 min (60 atoms, 15 k-points, 7 steps) on 16 vCPUs (AMD EPYC), summing to 11 min.", "r²SCAN+rVV10 single point, 11 runs: from 26 s (10 atoms, 704 k-points) to 2.9 min (60 atoms, 32 k-points, cell with vacuum) on 16 vCPUs, summing to 15 min.", "r²SCAN+rVV10 single point with band energies (30 atoms, 40 k-points, bands at 17 k-points, cell with vacuum): 80 s on 16 vCPUs (AMD EPYC).", "Together these used 9.3 vCPU-hours.", "These runs were for 6 cuts of its faces together."]}}